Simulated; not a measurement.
{"formula": "LaCoPdAs2", "space_group": "P4/nmm", "property": "optical response and colour of a metal", "method": {"name": "r²SCAN", "program": "dft", "known_error": "In our tests on 21 metals, its reflectance near 633 nm missed the measured one by 4 percentage points in the median, but by 19 to 28 in copper, TiN and AuAl₂, and in an earlier test by 38 in VN."}, "notes": ["The spectrum is that of independent particles, without local fields or spin–orbit coupling. The free electrons' damping isn't calculated, but taken as 0.1 eV. The transitions between bands are smeared by 0.1 eV, and their lifetimes, which would smooth peaks and dips, are left out.", "A reflectance is a flat surface's at normal incidence, and the colour is that of its mirror reflection in daylight. They and ε are means over polarisations. The film is free-standing and has that mean ε, and the sunlight is AM1.5G. The sphere is far smaller than the wavelength, and a value for a range is a mean over photon energy.", "r²SCAN misplaces the f levels of La, so the transitions from or to them are unreliable.", "The lowest plasmon is taken as the first energy at which ε₁ rises through zero with an ε₂ under 2, or under 5 if that zero is sharp. The strongest peak of energy loss can lie far higher. Over 8 eV ε₁ often grazes zero, so the plasmon can be many eV wide, and another zero could have counted. Its energy hasn't been tested against measurement."], "structure": {"origin_choice": 2, "cell": {"a": 4.311, "c": 9.621}, "sites": [["La", "2c", 0.25, 0.25, 0.2575], ["Co", "2c", 0.25, 0.25, 0.6027], ["Pd", "2a", 0.75, 0.25, 0], ["As", "2b", 0.75, 0.25, 0.5], ["As", "2c", 0.25, 0.25, 0.8461]], "relaxed_in": "r²SCAN", "starting_structure": "a guess, made by putting other elements into another crystal's structure, and relaxing or resizing it with learned potentials"}, "values": {"unscreened_plasma_energy_of_free_electrons_eV": 3.96, "least_unscreened_plasma_energy_over_polarisations_eV": 2.83, "polarisation_of_plasmon_and_onset": "across c", "lowest_plasmon_eV": 15.86, "interband_onset_eV": null, "reflectance_percent": {"450 nm": 41, "550 nm": 40, "633 nm": 41, "650 nm": 42}, "permittivity_at_633_nm": {"ε1": 1.7, "ε2": 11}, "interband_ε2": {"0.5 eV": 38, "0.75 eV": 24, "1 eV": 23, "1.25 eV": 24, "1.5 eV": 17, "2 eV": 11, "3 eV": 12, "5 eV": 9.3}, "colour_CIELAB": {"L*": 69, "a*": 2, "b*": -1, "C*": 2}, "sunlight_absorbed_by_an_opaque_piece_percent": 50, "daylight_through_a_10_nm_film_percent": 38, "width_of_hyperbolic_range_eV": 0.0, "absorption_of_a_small_sphere_in_water_um2_per_um3": {"400 to 700 nm": 16, "700 to 1350 nm": 8.0}, "mean_interband_ε2_from_800_to_2500_nm": 24}, "ground_state": {"method": "r²SCAN", "program": "dft", "energy_above_hull_meV_per_atom": 0, "magnetic_order": "none"}, "notes_on_the_results": {"notes": ["The free electrons' plasma energy is 3.96 eV (4.4 across c and 2.8 along c). The plasmon is given for light polarised across c, where the crystal conducts best. That polarisation's ε₁ first rises through zero at 1.52 eV, but with an ε₂ of 13 that is too damped to count as a plasmon. The lowest zero that is sharp, or has little loss, is the plasmon at 15.86 eV.", "For light polarised across c, the ε₂ of the transitions between bands is already over 1 at 0.3 eV, the lowest energy that is looked at, so no onset is given. A clear window, in which it stays under 1 just above the plasmon, is looked for only where the plasmon lies under 5 eV.", "At 633 nm, by axis, ε is 3.4 + 9.4i across c and −1.7 + 14i along c. Depending on the polarisation, it reflects 36% across c and 50% along c, a contrast of 15 points by the unrounded values.", "The absorption of a small sphere of it in water has no strong, clear peak between 0.5 and 5 eV, but rises to 49 μm² per μm³ by 5 eV. The sphere's plasmon needs ε₁ near −3.5 and a small ε₂.", "From 5.61 eV to 6.71 eV, ε₁ is negative for one polarisation and positive for another, and that is the widest of several such stretches. But to count as hyperbolic it has to be larger in size than ε₂ in both, and no such range is 0.05 eV wide. Within that stretch it comes nearest at 6.00 eV, where ε is −0.81 + 7.9i across c and 2.4 + 6.9i along c."]}, "run_times": {"this_property": ["r²SCAN single point with independent-particle optics (10 atoms, 384 k-points, 192-point k-mesh for the optics, 175 bands, k·p interpolation between the k-points): 1.9 min on 4 vCPUs (AMD EPYC)."]}}